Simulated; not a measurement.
{"formula": "Al3O3N", "space_group": "R-3m", "property": "electric field gradients and quadrupole couplings", "method": {"name": "r²SCAN", "program": "dft", "known_error": "In our tests on 74 crystals, 83 quadrupole couplings of various elements lay typically 10% from the measured ones, and within 25% four times in five, though small ones can be far off."}, "notes": ["The gradients are for atoms at rest. Vzz is the tensor's principal value of largest size. A coupling is the size of eQVzz/h, for the isotope's tabulated quadrupole moment Q (Stone, IAEA, INDC(NDS)-0833, 2021). A site's number counts its element's sites in the structure's order.", "The remaining notes are on the crystal's structure and ground state.", "The gap in r²SCAN is typically 20 to 30% too narrow, by our tests."], "values": {"sites": {"Al1": {"Vzz_1e21_V_per_m2": 0.101, "asymmetry": 0.0, "Vzz_axis": "along c", "isotope": "27Al", "quadrupole_coupling_size_MHz": 0.356, "highest_NQR_line_MHz": 0.107}, "Al2": {"Vzz_1e21_V_per_m2": -3.16, "asymmetry": 0.0, "Vzz_axis": "along c (towards a neighbouring N)", "isotope": "27Al", "quadrupole_coupling_size_MHz": 11.2, "highest_NQR_line_MHz": 3.36}, "Al3": {"Vzz_1e21_V_per_m2": -5.51, "asymmetry": 0.04, "Vzz_axis": "towards a neighbouring N", "isotope": "27Al", "quadrupole_coupling_size_MHz": 19.5, "highest_NQR_line_MHz": 5.85}, "O": {"Vzz_1e21_V_per_m2": 3.64, "asymmetry": 0.51, "isotope": "17O", "quadrupole_coupling_size_MHz": 2.25, "highest_NQR_line_MHz": 0.646}, "N": {"Vzz_1e21_V_per_m2": 1.43, "asymmetry": 0.0, "isotope": "14N", "quadrupole_coupling_size_MHz": 0.709, "highest_NQR_line_MHz": 0.531}}}, "structure": {"cell": {"a": 5.617, "c": 13.954}, "sites": [["Al", "3a", 0, 0, 0], ["Al", "6c", 0, 0, 0.3675], ["Al", "9d", 0.5, 0, 0.5], ["O", "18h", 0.1579, 0.8421, 0.0826], ["N", "6c", 0, 0, 0.2376]], "relaxed_in": "r²SCAN", "starting_structure": "a calculated one from the Materials Project"}, "ground_state": {"method": "r²SCAN", "program": "dft", "energy_above_hull_meV_per_atom": 57, "magnetic_order": "none"}, "notes_on_the_results": {"notes": ["By Löwdin's projections, Al1's p orbital along the axis of Vzz holds 0.41 electrons, and the two across it 0.41 each on average; Al2's p orbital along the axis of Vzz holds 0.43 electrons, and the two across it 0.37 each on average; Al3's p orbital along the axis of Vzz holds 0.51 electrons, and the two across it 0.40 each on average. These counts move charge from anions to cations, so they compare only between sites with like neighbours, and to about 0.03 electron. In our tests an imbalance of under 0.2 electron followed the gradient poorly."]}, "run_times": {"this_property": ["r²SCAN single point with electric field gradients (14 atoms, 7×7×7 k-mesh): 6 s on 4 vCPUs (AMD EPYC).", "r²SCAN single point (14 atoms, 7×7×7 k-mesh): 9 s on 4 vCPUs (AMD EPYC).", "Together these used 60 vCPU-seconds."]}}